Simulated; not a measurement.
{"property": "core-level binding energies and their shifts (XPS)", "surface": "bare RuAl(110)", "species": "CoCp(CO)2 (dicarbonyl(cyclopentadienyl)cobalt), adsorbed whole. 2 of its C are each bonded to 1 Al and 2 Ru of the surface; its Co is bonded to 2 Al of the surface; 2 of its O are each bonded to 1 Ru of the surface.", "structure_from": "r²SCAN+rVV10 in our DFT code relaxed it, after a search with a learned potential. It's the lowest structure found in which the adsorbate stays whole, and its reactions, which may lead lower, weren't searched for. In that functional it lies at -3.91 eV from the clean slab and the free adsorbate.", "series": ["Core levels after adsorption of compounds of Co on bare RuAl(110), changing the ligands", "Core levels after adsorption of CoCp(CO)2 on bare silicides and aluminides, changing the compound"], "slab": "The slab was cut from the bulk crystal, with 4 atomic layers. The lowest 2 are held at the bulk's places. Here its cell has 32 Ru, 32 Al, Co, 7 C, 5 H and 2 O in all, on 1.00 nm², which makes 1.00 of the added species per nm².", "definition": "A binding energy is the energy that takes one electron out of that atom's core shell, with the other electrons relaxed and the nuclei held, as in the main line of an X-ray photoelectron spectrum (XPS). It counts from the Fermi level. For a shift from a gas, the clean face's work function is added. A shift is this line less the other, so that a positive one is a higher binding energy. Its initial-state part is the change in the depth of the shell's Kohn–Sham level without a hole, and its final-state part is the rest, which is negative where the hole is better screened. Satellites, multiplets and vibrations are left out.", "method": "Plane-wave PAW DFT in VASP 6.6.1, in r²SCAN, RPBE and PBEsol, all on that one structure, with a cutoff of 450 eV, real-space projectors, Gaussian smearing of 0.15 eV, a Γ-centred 3×3 mesh, and the Coulomb kernel cut off across the vacuum. The PAW files are Ru, Al_GW, Co, C, H and O. Each energy is the difference of two self-consistent total energies, with and without the hole (ΔSCF). The hole is spherical and has no spin, and the rest of the core is frozen. The runs have no spin. The electron goes to the Fermi level. Our own classical correction, for a charge and its mirror image with the calculated dipole, takes out the repulsion of the hole's periodic images. Charges are Bader's, from critic2, and count the hole's own. They're only a rough guide to a shift, since a hole makes its atom's basin swell, and the border between two atoms of one element moves easily. So a species' gain of Bader electrons overstates what the hole draws from the slab, most of all where its atom is bonded to the surface. A bond here is a distance within about 0.4 Å of the sum of two covalent radii.", "scale": "The calculation gives only differences, so each functional is made to match one measured line of each element, which no shift depends on: Co 2p3/2 at 778.06 eV from the Fermi level in CoTe₂ (as given by Shelke et al., 2025); O 1s at 539.9 eV in H2O gas (as given by Ozaki et al., 2016); C 1s at 290.84 eV in CH4 gas (as given by Wang and Chong, 2025); Al 2p3/2 at 72.7 eV from the Fermi level in aluminium (as given by Preobrajenski et al., 2021); Ru 3d5/2 at 280 eV from the Fermi level in ruthenium (as given by the X-Ray Data Booklet).", "known_errors": "Our lab check was on faces of metals, clean and with atoms or small molecules. r²SCAN missed 19 measured shifts of the substrate's own top atoms by 0.07 eV on average, or 20% of their mean size (RPBE by 0.06 eV and PBEsol by 0.06 eV), and by 0.1 at most, and had the right sign in 15 of the 15 of 0.2 eV or more. It missed 34 binding energies by 0.20 eV on average, or 0.05% (RPBE by 0.26 eV and PBEsol by 0.27 eV), and by 0.7 at most. In a change of those from one species or surface to another it missed by 0.29 eV, or 23% of the changes' mean size. That met our own marks. It had no case like this one, with such a species on this sort of substrate, so these values' errors may be larger. A transition metal's own line in a compound is less sure: r²SCAN missed 6 measured shifts of Ti, Cr, Fe and Co between gases by 0.45 eV on average, or 18% (HSE06 by 0.30 eV). The scale of Co, Al and Ru is set in a metallic crystal, and carries over to other materials less well. On such scales r²SCAN's binding energies of gases were off from measurements by -0.1 to +0.1 eV for Sn, -1.2 to -0.3 eV for Ti, -1.1 to -0.3 eV for Cr, +0.3 to +0.4 eV for Fe and +0.2 to +0.9 eV for Co (at most 0.3%), and no other element was tested. A distance between such a line and another element's has that error too, and shifts between like compounds should be surer. On the molecules by which we chose the PAW files, r²SCAN's shifts differed on average from those of all-electron PySCF, whose whole core relaxes, by 0.04 eV for Co (5%; 2 molecules; 0.17 eV in the final-state part alone), 0.03 eV for O (2%; 8 molecules; 0.05 eV in the final-state part alone), 0.05 eV for C (1%; 10 molecules; 0.03 eV in the final-state part alone), 0.15 eV for Al (6%; 6 molecules; 0.09 eV in the final-state part alone) and 0.34 eV for Ru (5%; 3 molecules; 0.07 eV in the final-state part alone). In tests on Al, Cu or Ru, a line moved by 0.02 eV on average and 0.07 at most with the holes twice as far apart, at the same coverage (6 holes, in PBEsol); by 0.01 eV on average and 0.02 at most with a finer k-mesh (6 holes, in PBEsol); by 0.04 eV on average and 0.14 at most with a cutoff of 600 eV and exact projectors (6 holes, in r²SCAN). At the top of a tall species the holes' distance moved one by 0.11 eV. No thicker slab of a metal was tested. No shift of a surface species from a free molecule was checked against measurements, and such a one also has the error of the face's vacuum level. The lines are for this coverage, and include the field of the species in the other cells. In three PBEsol tests outside metals, a quarter of the coverage moved a line by 0.14 to 0.37 eV, or 14 to 27% of the species' change to the vacuum level. A line also depends on its structure: bonds 0.02 Å shorter moved one molecule's Hf 4f by 0.22 eV.", "substrate": {"about": "Its own lines are of a hole in a supercell of 128 atoms of the bulk crystal, at the slab's calculated lattice. The scales' crystals have lattices of their own, so even a pure metal's line can differ a little from the one that sets its scale.", "binding_energy_eV": {"Ru 3d5/2": {"r²SCAN": 278.67, "RPBE": 278.71, "PBEsol": 278.68}, "Al 2p3/2": {"r²SCAN": 71.62, "RPBE": 71.71, "PBEsol": 71.67}}, "clean_face's_work_function_eV": {"r²SCAN": 4.75, "RPBE": 4.58, "PBEsol": 4.8}, "work_function_with_the_species_in_r²SCAN_eV": 4.23}, "lines": [{"line": "Co 2p3/2", "atom": "Co1", "which_is": "Co in CoCp(CO)2, bonded to 7 C, and to 2 Al of the surface", "atoms_like_it_with_itself": 1, "bond_lengths_ang": {"C": "1.98 to 2.14", "surface Al": [2.54, 2.58]}, "height_over_the_clean_face's_outermost_heavy_atom_ang": 2.0, "binding_energy_eV": {"r²SCAN": 779.02, "RPBE": 779.04, "PBEsol": 779.06}, "shifts": [{"from": "free CoCp(CO)2's Co bonded to 7 C", "eV": {"r²SCAN": -2.7, "RPBE": -2.71, "PBEsol": -2.57}, "initial-state_part_in_r²SCAN_eV": 0.46, "final-state_part_in_r²SCAN_eV": -3.16}], "in_r²SCAN": {"bader_charge_without_and_with_the_hole_e": [0.25, 0.22], "species'_gain_of_bader_electrons_with_the_hole": 0.92, "correction_for_the_hole's_images_already_included_eV": 0.0}}, {"line": "O 1s", "atom": "O2", "which_is": "O in CoCp(CO)2, bonded to C, and to Ru of the surface", "atoms_like_it_with_itself": 2, "bond_lengths_ang": {"C": [1.24], "surface Ru": [2.25]}, "height_over_the_clean_face's_outermost_heavy_atom_ang": 2.2, "binding_energy_eV": {"r²SCAN": 530.83, "RPBE": 530.86, "PBEsol": 531.01}, "shifts": [{"from": "free CoCp(CO)2's O bonded to C", "eV": {"r²SCAN": -3.45, "RPBE": -3.43, "PBEsol": -3.27}, "initial-state_part_in_r²SCAN_eV": -0.25, "final-state_part_in_r²SCAN_eV": -3.2}], "in_r²SCAN": {"bader_charge_without_and_with_the_hole_e": [-1.14, -0.76], "species'_gain_of_bader_electrons_with_the_hole": 0.88, "correction_for_the_hole's_images_already_included_eV": 0.0}}, {"line": "C 1s", "atom": "C3", "which_is": "C in CoCp(CO)2, bonded to O and Co, and to 2 Ru and Al of the surface", "atoms_like_it_with_itself": 2, "bond_lengths_ang": {"O": [1.24], "Co": [1.98], "surface Ru": [1.97, 2.27], "surface Al": [2.26]}, "height_over_the_clean_face's_outermost_heavy_atom_ang": 1.5, "binding_energy_eV": {"r²SCAN": 285.35, "RPBE": 285.36, "PBEsol": 285.57}, "shifts": [{"from": "free CoCp(CO)2's C bonded to O and Co", "eV": {"r²SCAN": -2.73, "RPBE": -2.6, "PBEsol": -2.5}, "initial-state_part_in_r²SCAN_eV": 0.52, "final-state_part_in_r²SCAN_eV": -3.25}], "in_r²SCAN": {"bader_charge_without_and_with_the_hole_e": [0.32, -0.36], "species'_gain_of_bader_electrons_with_the_hole": 1.06, "correction_for_the_hole's_images_already_included_eV": 0.0}}, {"line": "C 1s", "atom": "C4", "which_is": "C in CoCp(CO)2, bonded to H, 2 C and Co", "atoms_like_it_with_itself": 5, "bond_lengths_ang": {"H": [1.08], "C": [1.41, 1.43], "Co": [2.14]}, "height_over_the_clean_face's_outermost_heavy_atom_ang": 3.1, "binding_energy_eV": {"r²SCAN": 284.47, "RPBE": 284.46, "PBEsol": 284.54}, "shifts": [{"from": "free CoCp(CO)2's C bonded to H, 2 C and Co", "eV": {"r²SCAN": -1.69, "RPBE": -1.76, "PBEsol": -1.68}, "initial-state_part_in_r²SCAN_eV": 0.7, "final-state_part_in_r²SCAN_eV": -2.39}], "in_r²SCAN": {"bader_charge_without_and_with_the_hole_e": [-0.14, -1.26], "species'_gain_of_bader_electrons_with_the_hole": 0.74, "range_of_the_like_atoms'_initial-state_shifts_from_this_one_eV": [-0.18, 0.05], "correction_for_the_hole's_images_already_included_eV": -0.02}}, {"line": "Al 2p3/2", "atom": "Al5", "which_is": "surface Al bonded to 6 Ru and 3 Al, and to 2 C and Co of the species", "atoms_like_it_with_itself": 1, "bond_lengths_ang": {"Ru": [2.44, 2.47, 2.56, 2.56, 2.58, 2.58], "Al": [2.85, 2.85, 2.93], "species C": [2.26, 2.26], "species Co": [2.58]}, "height_over_the_clean_face's_outermost_heavy_atom_ang": -0.2, "binding_energy_eV": {"r²SCAN": 72.3, "RPBE": 72.35, "PBEsol": 72.31}, "shifts": [{"from": "the substrate's own line", "eV": {"r²SCAN": 0.68, "RPBE": 0.65, "PBEsol": 0.64}, "initial-state_part_in_r²SCAN_eV": 0.7, "final-state_part_in_r²SCAN_eV": -0.02}], "in_r²SCAN": {"bader_charge_without_and_with_the_hole_e": [2.08, 0.83], "correction_for_the_hole's_images_already_included_eV": 0.0}}, {"line": "Ru 3d5/2", "atom": "Ru6", "which_is": "surface Ru bonded to 6 Al and 4 Ru, and to O and C of the species", "atoms_like_it_with_itself": 2, "bond_lengths_ang": {"Al": [2.56, 2.59, 2.59, 2.62, 2.62, 2.64], "Ru": [2.93, 3.0, 3.02, 3.06], "species O": [2.25], "species C": [2.27]}, "height_over_the_clean_face's_outermost_heavy_atom_ang": 0.1, "binding_energy_eV": {"r²SCAN": 278.88, "RPBE": 278.9, "PBEsol": 278.89}, "shifts": [{"from": "the substrate's own line", "eV": {"r²SCAN": 0.21, "RPBE": 0.19, "PBEsol": 0.21}, "initial-state_part_in_r²SCAN_eV": 0.32, "final-state_part_in_r²SCAN_eV": -0.11}], "in_r²SCAN": {"bader_charge_without_and_with_the_hole_e": [-1.39, -1.28], "correction_for_the_hole's_images_already_included_eV": 0.0}}, {"line": "Ru 3d5/2", "atom": "Ru7", "which_is": "surface Ru bonded to 6 Al and 4 Ru, and to C of the species", "atoms_like_it_with_itself": 2, "bond_lengths_ang": {"Al": [2.58, 2.59, 2.61, 2.61, 2.63, 2.71], "Ru": [2.94, 2.97, 3.04, 3.06], "species C": [1.97]}, "height_over_the_clean_face's_outermost_heavy_atom_ang": 0.1, "binding_energy_eV": {"r²SCAN": 279.11, "RPBE": 279.12, "PBEsol": 279.1}, "shifts": [{"from": "the substrate's own line", "eV": {"r²SCAN": 0.45, "RPBE": 0.42, "PBEsol": 0.41}, "initial-state_part_in_r²SCAN_eV": 0.41, "final-state_part_in_r²SCAN_eV": 0.04}], "in_r²SCAN": {"bader_charge_without_and_with_the_hole_e": [-1.26, -1.22], "correction_for_the_hole's_images_already_included_eV": 0.0}}, {"line": "Al 2p3/2", "atom": "Al8", "which_is": "surface Al bonded to 6 Ru and 3 Al, and to Co of the species", "atoms_like_it_with_itself": 1, "bond_lengths_ang": {"Ru": [2.56, 2.56, 2.56, 2.57, 2.59, 2.59], "Al": [2.94, 2.98, 2.99], "species Co": [2.54]}, "height_over_the_clean_face's_outermost_heavy_atom_ang": 0.0, "binding_energy_eV": {"r²SCAN": 71.79, "RPBE": 71.91, "PBEsol": 71.89}, "shifts": [{"from": "the substrate's own line", "eV": {"r²SCAN": 0.18, "RPBE": 0.2, "PBEsol": 0.22}, "initial-state_part_in_r²SCAN_eV": 0.32, "final-state_part_in_r²SCAN_eV": -0.14}], "in_r²SCAN": {"bader_charge_without_and_with_the_hole_e": [1.81, 0.36], "correction_for_the_hole's_images_already_included_eV": 0.0}}], "agreement_of_the_functionals": {"shifts_whose_sign_they_agree_on": 8, "shifts_whose_sign_they_disagree_on": 0, "their_mean_span": "0.10 eV, or 6% of the shifts' mean size"}, "clean_face's_top_atoms'_binding_energies_in_r²SCAN_eV": ["Ru bonded to 6 Al and 4 Ru, 0.0 Å deep: 278.53", "Al bonded to 6 Ru and 4 Al, 0.0 Å deep: 71.71", "Al bonded to 8 Ru and 6 Al, 2.1 Å deep: 71.68", "Ru bonded to 8 Al and 6 Ru, 2.1 Å deep: 278.81"], "structure": {"about": "In Å, with z along the outward normal. The atoms with lines are numbered, and the rest of the species and the slab's nearest atoms follow.", "cell_ang": [[11.907, 0.0, 0.0], [-5.954, 8.42, 0.0], [0.0, 0.0, 21.0]], "atoms": ["Co1 0.00 0.00 0.00", "O2 2.15 1.92 0.24", "C3 1.22 -1.49 -0.47", "C4 -1.65 0.74 1.16", "Al5 1.45 0.00 -2.14", "Ru6 2.88 2.11 -1.88", "Ru7 -0.06 -2.08 -1.86", "Al8 -1.59 0.01 -1.98", "C -1.70 -0.68 1.13", "C -0.46 -1.17 1.65", "C 0.34 -0.06 2.03", "C -0.39 1.12 1.71", "H -2.42 1.41 0.82", "H -2.52 -1.28 0.77", "H -0.19 -2.21 1.74", "H 1.34 -0.10 2.44", "H -0.04 2.13 1.84", "O 2.14 -1.92 0.24", "C 1.22 1.50 -0.46", "Ru -0.05 2.09 -1.86", "Ru 2.88 -2.11 -1.88", "Ru 2.91 0.00 -4.10", "Ru -0.09 0.00 -4.07", "Ru -3.06 0.00 -4.08", "Ru -3.02 -2.12 -1.98", "Ru -3.04 2.12 -1.98", "Al 4.38 0.00 -2.00", "Al 4.40 4.21 -1.97", "Al 1.39 -4.25 -2.02", "Al 1.41 2.12 -4.05", "Al 1.39 4.26 -2.01", "Al 1.41 -2.11 -4.05", "Al 4.39 2.11 -4.05", "Al -1.59 -2.11 -4.09", "Al -4.53 -0.01 -1.98", "Al -1.59 2.12 -4.09", "Ru 5.88 2.09 -1.97", "Ru 2.90 4.19 -4.07", "Ru -0.09 -4.20 -4.06"]}, "run_times": ["the ground state of a slab in VASP, in PBEsol and then RPBE and then r²SCAN (79 atoms): 1,064 s on 16 vCPUs (Intel Xeon).", "a core hole of a slab in VASP, in PBEsol and then RPBE and then r²SCAN, 8 runs (79 atoms): 1,113 to 1,937 s each on 16 vCPUs (AMD EPYC, Intel Xeon)."]}